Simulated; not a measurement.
{"formula": "Li3V2O4F2", "space_group": "P2_1/m", "property": "Bader charges", "method": {"name": "r²SCAN+U (U = 1 eV on V), with Bader's analysis of the density", "program": "our DFT code", "known_error": "In our tests on over 100 crystals, our DFT code's and VASP's mean charges of an element differed by 0.01 e in the median, and by about 0.3 e at most, in perchlorates, where our DFT code's match a calculation with all the electrons."}, "notes": ["Sites are numbered by element in the order of the structure's list, and are given only where an element's atoms differ by 0.05 e or more.", "A Bader charge is not an oxidation state: in a salt it's usually smaller, and in an alloy it also counts how the atoms share the space.", "Our own script averages the atoms' charges, and gives any maximum of the density on a bond between two like atoms of a non-metal or metalloid to those atoms.", "The remaining notes are on the crystal's structure and ground state.", "In our tests on oxides, the gap in r²SCAN with a U missed measured ones by 0.5 eV on average, and was about as often too wide as too narrow.", "r²SCAN+U can choose the wrong magnetic order, or give one to a crystal that really has none."], "caution": "The crystal's structure or ground state is in some doubt; see the notes after the results.", "values": {"mean_charges_e": {"Li": 0.9, "V": 2.06, "O": -1.26, "F": -0.91}, "charges_of_unlike_sites_e": {"V1": 1.97, "V2": 2.15, "O1": -1.31, "O2": -1.15, "O3": -1.29}, "mean_basin_volumes_Å3": {"Li": 3.0, "V": 7.4, "O": 14.0, "F": 17.0}}, "structure": {"cell": {"a": 5.035, "b": 5.971, "c": 7.768, "beta": 103.2}, "sites": [["Li", "2e", 0.3254, 0.25, 0.3773], ["Li", "4f", 0.2162, 0.5011, 0.6157], ["V", "2a", 0, 0, 0], ["V", "2e", 0.514, 0.25, 0.9896], ["O", "2e", 0.2224, 0.25, 0.1273], ["O", "2e", 0.7699, 0.25, 0.8632], ["O", "4f", 0.292, -0.0027, 0.864], ["F", "2d", 0.5, 0, 0.5], ["F", "2e", 0.023, 0.25, 0.4826]], "relaxed_in": "r²SCAN+U (U = 1 eV on V)", "starting_structure": "a calculated one from the Materials Project"}, "ground_state": {"method": "r²SCAN+U", "program": "our DFT code", "energy_above_hull_meV_per_atom": 79, "magnetic_order": "ferromagnetic", "kind_of_order_is_decided_in_this_method": false}, "notes_on_the_results": {"notes": ["The remaining notes are on the crystal's structure and ground state.", "The magnetic order is undecided, since the lowest states are too close to rank with confidence."]}, "run_times": {"this_property": ["Our DFT code, r²SCAN+U single point with Bader charges (22 atoms, 180 k-points, spin-polarised): 2.0 min on 16 vCPUs (Intel Xeon)."]}}